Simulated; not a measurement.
{"series": "Loss of an alkene from X in HfX4, in the gas", "what_changes": "the ligand X", "about": "These values are gathered from the members' own records, and the series may have further members that aren't given here. A pair of members is compared in the methods that have both. The methods disagree on it if two put it in opposite orders, each by more than any stated margin, and it's otherwise too close to tell if one is within that margin. Signs are counted likewise. A percentage is null where the mean size is within the margin. Agreement between methods doesn't show that they're right.", "quantities": [{"quantity": "the reaction's enthalpy at 298 K, in kJ/mol", "methods_and_checks": ["Single points, in Gaussian bases, on PBE0-D3(BJ) structures, with shared vibrational and spin–orbit terms. CCSD(T) is in a triple-zeta basis, with MP2's correction to quadruple zeta. A member may never have been made. The check that follows covers only the members that are marked as within it. On 16 measured enthalpies of reductive elimination (of H2, CH4, SiH4 or a halogen, mostly from groups 13 and 14), ωB97M-V is off by a mean of 11 kJ/mol (3.7%), and passes the marks that were set beforehand."], "members": [{"member": "Hf(NHtBu)4 (X = NHtBu, tert-butylamido)", "ωB97M-V": 67.8, "PBE0-D3(BJ)": 72.7, "r²SCAN-D4": 64.4, "ωB97M(2)": 71.8}, {"member": "Hf(NEtMe)4 (X = NEtMe, ethylmethylamido)", "ωB97M-V": 77.0, "PBE0-D3(BJ)": 91.9, "r²SCAN-D4": 80.5, "ωB97M(2)": 80.7}, {"member": "Hf(NEt2)4 (X = NEt2, diethylamido)", "ωB97M-V": 72.3, "PBE0-D3(BJ)": 86.5, "r²SCAN-D4": 74.7, "ωB97M(2)": 75.7}, {"member": "Hf(NiPr2)4 (X = NiPr2, diisopropylamido)", "ωB97M-V": 27.8, "PBE0-D3(BJ)": 31.7, "r²SCAN-D4": 18.1, "ωB97M(2)": 28.8}, {"member": "Hf(OEt)4 (X = OEt, ethoxo)", "ωB97M-V": 60.5, "PBE0-D3(BJ)": 74.5, "r²SCAN-D4": 67.8, "ωB97M(2)": 64.3, "CCSD(T)": 58.6}, {"member": "Hf(OiPr)4 (X = OiPr, isopropoxo)", "ωB97M-V": 66.9, "PBE0-D3(BJ)": 76.8, "r²SCAN-D4": 71.7, "ωB97M(2)": 71.7}, {"member": "Hf(OtBu)4 (X = OtBu, tert-butoxo)", "ωB97M-V": 72.7, "PBE0-D3(BJ)": 78.1, "r²SCAN-D4": 74.5, "ωB97M(2)": 78.2}], "agreement": {"margin": 4.0, "all methods": {"on_each_member's_sign": {"agree": 7, "disagree": 0}, "on_each_pair's_order": {"agree": 12, "disagree": 0, "too_close_to_tell": 9}}, "PBE0-D3(BJ) against ωB97M-V": {"on_each_member's_sign": {"agree": 7, "disagree": 0}, "on_each_pair's_order": {"agree": 15, "disagree": 0, "too_close_to_tell": 6}, "mean_difference": 9.6, "mean_absolute_difference_as_percent_of_the_mean_size": 15.1, "mean_absolute_difference_in_changes_between_members_as_percent_of_their_mean_size": 33.9}, "r²SCAN-D4 against ωB97M-V": {"on_each_member's_sign": {"agree": 7, "disagree": 0}, "on_each_pair's_order": {"agree": 15, "disagree": 0, "too_close_to_tell": 6}, "mean_difference": 0.957, "mean_absolute_difference_as_percent_of_the_mean_size": 7.4, "mean_absolute_difference_in_changes_between_members_as_percent_of_their_mean_size": 39.0}, "ωB97M(2) against ωB97M-V": {"on_each_member's_sign": {"agree": 7, "disagree": 0}, "on_each_pair's_order": {"agree": 16, "disagree": 0, "too_close_to_tell": 5}, "mean_difference": 3.74, "mean_absolute_difference_as_percent_of_the_mean_size": 5.9, "mean_absolute_difference_in_changes_between_members_as_percent_of_their_mean_size": 9.4}}}, {"quantity": "the saddle point's enthalpy over the separate reactants at 298 K, in kJ/mol", "methods_and_checks": ["Single points, in Gaussian bases, on PBE0-D3(BJ) structures, with shared vibrational and spin–orbit terms. CCSD(T) is in a triple-zeta basis, with MP2's correction to quadruple zeta. A member may never have been made. The check that follows covers only the members that are marked as within it. A check on 9 measured activation energies (of β-hydride elimination from alkyls of B, Al and Ga, and of the decay of SiH4, Si2H6 and GeH4) missed its marks, as only 5 gave a saddle in PBE0. With ωB97M-V added for such saddles, 9 of the same cases give one, and ωB97M-V is off by a mean of 10 kJ/mol (6.3%), and most on Si2H6, whose saddle lies under its products. Its changes between like molecules are 83% off, and too few are clear for a verdict."], "members": [{"member": "Hf(NHtBu)4 (X = NHtBu, tert-butylamido)", "ωB97M-V": 291.6, "PBE0-D3(BJ)": 281.5, "r²SCAN-D4": 279.6, "ωB97M(2)": 294.1}, {"member": "Hf(NEtMe)4 (X = NEtMe, ethylmethylamido)", "ωB97M-V": 273.7, "PBE0-D3(BJ)": 266.6, "r²SCAN-D4": 261.9, "ωB97M(2)": 273.9}, {"member": "Hf(NEt2)4 (X = NEt2, diethylamido)", "ωB97M-V": 263.8, "PBE0-D3(BJ)": 258.3, "r²SCAN-D4": 253.0, "ωB97M(2)": 265.6}, {"member": "Hf(NiPr2)4 (X = NiPr2, diisopropylamido)", "ωB97M-V": 272.9, "PBE0-D3(BJ)": 267.2, "r²SCAN-D4": 263.1, "ωB97M(2)": 274.7}, {"member": "Hf(OEt)4 (X = OEt, ethoxo)", "ωB97M-V": 274.9, "PBE0-D3(BJ)": 271.2, "r²SCAN-D4": 256.5, "ωB97M(2)": 274.5, "CCSD(T)": 279.3}, {"member": "Hf(OiPr)4 (X = OiPr, isopropoxo)", "ωB97M-V": 267.3, "PBE0-D3(BJ)": 261.9, "r²SCAN-D4": 244.4, "ωB97M(2)": 266.7}, {"member": "Hf(OtBu)4 (X = OtBu, tert-butoxo)", "ωB97M-V": 251.5, "PBE0-D3(BJ)": 246.0, "r²SCAN-D4": 226.6, "ωB97M(2)": 252.1}], "agreement": {"margin": 4.0, "all methods": {"on_each_member's_sign": {"agree": 7, "disagree": 0}, "on_each_pair's_order": {"agree": 16, "disagree": 1, "too_close_to_tell": 4}}, "PBE0-D3(BJ) against ωB97M-V": {"on_each_member's_sign": {"agree": 7, "disagree": 0}, "on_each_pair's_order": {"agree": 17, "disagree": 0, "too_close_to_tell": 4}, "mean_difference": -6.14, "mean_absolute_difference_as_percent_of_the_mean_size": 2.3, "mean_absolute_difference_in_changes_between_members_as_percent_of_their_mean_size": 15.3}, "r²SCAN-D4 against ωB97M-V": {"on_each_member's_sign": {"agree": 7, "disagree": 0}, "on_each_pair's_order": {"agree": 16, "disagree": 0, "too_close_to_tell": 5}, "mean_difference": -15.8, "mean_absolute_difference_as_percent_of_the_mean_size": 5.8, "mean_absolute_difference_in_changes_between_members_as_percent_of_their_mean_size": 51.1}, "ωB97M(2) against ωB97M-V": {"on_each_member's_sign": {"agree": 7, "disagree": 0}, "on_each_pair's_order": {"agree": 17, "disagree": 0, "too_close_to_tell": 4}, "mean_difference": 0.843, "mean_absolute_difference_as_percent_of_the_mean_size": 0.4, "mean_absolute_difference_in_changes_between_members_as_percent_of_their_mean_size": 10.3}}}]}